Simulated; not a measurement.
{"formula": "La2Ru12P7", "space_group": "P-6", "property": "relaxed structure and formation energy", "method": {"name": "r²SCAN", "program": "dft", "known_error": "On compounds other than oxides and halides in our tests, it missed measured formation enthalpies by 0.06 eV per atom and volumes by 1.6% on average. Its competing phases and elements may have used any of our builds. Put on one zero, their energies agreed within 0.13 meV per atom in nine of ten, but about one magnetic run in fifty ended in another state."}, "notes": ["A learned potential took the relaxation's first steps, and DFT finished it. No distortion of lower symmetry was looked for, except any that an order of spins or orbitals brings, so the crystal may be unstable against one.", "The hull is built from a list of measured and predicted phases of these elements, in the same method. Most of those were relaxed by a learned potential and then loosely by DFT, which in a few left the potential's cell as it was.", "In our tests the cohesive energies of 22 transition metals missed by 0.4 eV per atom on average, and a compound carries its elements' errors in proportion.", "The states at the Fermi level are averaged over about 0.1 eV.", "A label such as La1 counts that element's sites, in the structure's order.", "The formation energy is relative to double hcp La, hcp Ru and black P (measured enthalpies usually start from red P or else from white P, which lies higher).", "Our list of phases has no other structure of this formula, so none was compared."], "values": {"formation_energy_eV_per_atom": -0.793, "energy_above_hull_meV_per_atom": 0, "cohesive_energy_eV_per_atom": 5.89, "band_gap_eV": 0.0, "states_at_fermi_level_per_eV_per_atom": 0.42, "unenhanced_sommerfeld_coefficient_mJ_per_K2_per_mol_of_atoms": 1.0, "density_g_per_cm3": 9.24, "volume_Å3_per_atom": 14.61, "magnetic_order": "none", "dimensions_of_bonding": 3, "is_polar": false, "nearest_neighbours_Å": {"Ru–P": 2.21, "La–P": 3.0}, "neighbours": {"La1": "6 P at 3.11 Å, 12 Ru (6 at 3.16, 3 at 3.27 and 3 at 3.42 Å) and 2 La at 3.96 Å [LaP₆ trigonal prism; 3 more P at 3.82 Å]", "La2": "6 P at 3.00 Å and 9 Ru (6 at 3.14 and 3 at 3.24 Å) [LaP₆ trigonal prism; 3 more P at 3.91 Å]", "Ru1 and Ru3": "4 P at 2.34 to 2.49 Å, 5 Ru at 2.63 to 2.93 Å and 3 La at 3.14 to 3.42 Å [RuP₄ tetrahedron, angles 106 to 118°]", "Ru2": "4 P (1 at 2.21, 1 at 2.28 and 2 at 2.47 Å), 7 Ru at 2.63 to 2.84 Å and 1 La at 3.27 Å [RuP₄ tetrahedron, uneven bonds, angles 105 to 112°]", "Ru4": "5 P (1 at 2.30, 2 at 2.60 and 2 at 2.87 Å) and 9 Ru at 2.80 to 2.93 Å", "P1": "9 Ru (3 at 2.21 and 6 at 2.60 Å)", "P2": "7 Ru (5 at 2.28 to 2.40 and 2 at 2.87 Å) and 2 La at 3.00 Å", "P3": "7 Ru at 2.30 to 2.49 Å and 2 La at 3.11 Å"}, "lowest_mixture_of_other_formulas": [{"formula": "La5Ru19P12", "space_group": "P-62m", "share_of_atoms": 0.686, "formation_energy_eV_per_atom": -0.892, "structure_is_from": "the Materials Project"}, {"formula": "Ru3P2", "space_group": "P-3m1", "share_of_atoms": 0.262, "formation_energy_eV_per_atom": -0.557, "structure_is_from": "Alexandria"}, {"formula": "Ru", "share_of_atoms": 0.052}], "energy_above_that_mixture_meV_per_atom": -35}, "structure": {"cell": {"a": 9.458, "c": 3.961}, "sites": [["La", "1a", 0, 0, 0], ["La", "1d", "1/3", "2/3", 0.5], ["Ru", "3j", 0.0882, 0.398, 0], ["Ru", "3j", 0.3979, 0.2236, 0], ["Ru", "3k", 0.0565, 0.7725, 0.5], ["Ru", "3k", 0.5482, 0.1278, 0.5], ["P", "1e", "2/3", "1/3", 0], ["P", "3j", 0.0858, 0.646, 0], ["P", "3k", 0.2746, 0.0477, 0.5]], "relaxed_in": "r²SCAN", "before_relaxation": {"source": "a calculated one from the Alexandria database", "space_group": "P-6", "cell": {"a": 9.515, "c": 3.979}, "sites": [["La", "1a", 0, 0, 0], ["La", "1d", "1/3", "2/3", 0.5], ["Ru", "3j", 0.089, 0.3982, 0], ["Ru", "3j", 0.3975, 0.2239, 0], ["Ru", "3k", 0.0567, 0.773, 0.5], ["Ru", "3k", 0.5474, 0.1263, 0.5], ["P", "1e", "2/3", "1/3", 0], ["P", "3j", 0.0864, 0.6452, 0], ["P", "3k", 0.2733, 0.048, 0.5]]}}, "notes_on_the_results": {"notes": ["Through its 6 P, each La shares faces with 2 La, edges with 12 Ru, and corners with 18 Ru. Through their 4 P, Ru1 and Ru3 each share edges with 3 La and 5 Ru, and corners with 2 La and 14 Ru (Ru–P–Ru 106 to 148°). Through its 4 P, Ru2 shares edges with 1 La and 7 Ru, and corners with 4 La and 12 Ru (Ru–P–Ru 106 to 148°). Through its 5 P, Ru4 shares edges with 1 La and 11 Ru, and corners with 4 La and 12 Ru (Ru–P–Ru 112 to 142°).", "The relaxed crystal is itself among the listed phases, one from Alexandria.", "No lower state came from starting with parallel spins."]}, "run_times": {"relaxation_and_ground_state": ["The learned potential PET-MAD, first guess at the structure, which DFT may not use (21 atoms): 14 s on 4 vCPUs (AMD EPYC).", "r²SCAN single point, 2 runs (21 atoms): 20 s (144 k-points, light settings) and 39 s (54 k-points, spin-polarised) on 4 vCPUs (AMD EPYC).", "r²SCAN single point, 3 runs (21 atoms): from 16 s (144 k-points, spin-polarised, light settings) to 17 s (351 k-points) on 16 vCPUs (AMD EPYC), summing to 49 s.", "r²SCAN relaxation (21 atoms, 160 k-points, 7 steps): 21 s on 16 vCPUs (AMD EPYC).", "r²SCAN single point with band energies (21 atoms, 250 k-points, bands at 113 k-points): 34 s on 16 vCPUs (AMD EPYC).", "Together these used 33 vCPU-minutes."]}}